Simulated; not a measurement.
{"formula": "ScPd6Cu", "space_group": "P4/mmm", "property": "orbital make-up of the electronic states", "method": {"name": "r²SCAN, with Löwdin's projections of the states", "program": "our DFT code", "known_error": "In our tests on 61 crystals, our DFT code and VASP agreed within 0.05 eV on a centre and 1 point on a share nine times in ten, but another choice of orbitals often changes a share by 10 to 60% of itself, and typically moves a centre by 0.1 eV, or by 0.3 for an early metal's d and 0.7 for a metal's p."}, "notes": ["Our DFT code projects the states on free atoms' orbitals, made orthogonal by Löwdin's method, and our own script averages over energy, so counts and shares are approximate.", "A shell's centre is the mean energy of the middle 80% of its filled states, over all its element's atoms, and its marks are the means around their 10% and 90% points. Its count includes its share of the bonds, so a formally empty shell has one too.", "Energies are from the Fermi level, and states are counted down to −12 eV, or −17 for Sc 3d. A shell may have gaps between its marks, so its centre is a mean and needn't be a level. Weight in a distant band can pull a mark far out, and the centre too.", "Densities of states are of both spins, and are converged to about 5%, except beside narrow peaks and in dips. Those at the Fermi level are averaged over about 0.1 eV, so beside a steep edge they take in its tail.", "The rest of the states lies in shells that aren't named, such as most elements' outer s, or in no orbital, as between the atoms. Most metals' empty p shells aren't projected on, so their neighbours' counts and shares take in part of that weight.", "The d shell of Sc is wide enough to take in part of the neighbours' states, so its weight in the filled states and at the Fermi level can be too high."], "values": {"filled_shells": {"Sc 3d": {"electrons_per_atom": 1.7, "centre_eV": -2.71, "lower_mark_eV": -4.6, "upper_mark_eV": -0.7}, "Pd 4d": {"electrons_per_atom": 9.3, "centre_eV": -2.69, "lower_mark_eV": -4.5, "upper_mark_eV": -0.8}, "Cu 3d": {"electrons_per_atom": 9.8, "centre_eV": -2.04, "lower_mark_eV": -3.7, "upper_mark_eV": -0.9}}, "states_at_the_fermi_level_per_eV_per_atom": 0.88, "mean_states_per_eV_per_atom_in_ranges_from_the_fermi_level": {"−1.5 to 0 eV": 1.49, "−0.3 to 0 eV": 1.09, "0 to 0.3 eV": 0.68, "0 to 1.5 eV": 0.3}, "shares_at_the_fermi_level_percent": {"Pd 4d": 77, "Sc 3d": 5, "Cu 3d": 3, "the rest": 15}, "states_at_the_fermi_level_per_eV_per_atom_of_its_element": {"Sc 3d": 0.33, "Pd 4d": 0.9, "Cu 3d": 0.23}}, "structure": {"cell": {"a": 3.909, "c": 7.826}, "sites": [["Sc", "1a", 0, 0, 0], ["Pd", "1c", 0.5, 0.5, 0], ["Pd", "1d", 0.5, 0.5, 0.5], ["Pd", "4i", 0, 0.5, 0.2571], ["Cu", "1b", 0, 0, 0.5]], "relaxed_in": "r²SCAN", "starting_structure": "a calculated one from the Alexandria database"}, "ground_state": {"method": "r²SCAN", "program": "our DFT code", "energy_above_hull_meV_per_atom": 33, "magnetic_order": "none"}, "notes_on_the_results": {"notes": ["Within 1.5 eV of the Fermi level the density of states, per eV and atom and averaged over about 0.1 eV, is highest (2.29) at the lower end of that range. Within 1.5 eV of the Fermi level it is lowest (0.098) at +1.30 eV."]}, "run_times": {"this_property": ["Our DFT code, r²SCAN single point with density of states (8 atoms, 405 k-points, 2,601-point k-mesh for the density of states): 14 s on 16 vCPUs (Intel Xeon)."]}}